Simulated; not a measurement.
{"formula": "Ag5IO6", "space_group": "R-3c", "property": "effective masses", "method": {"name": "r²SCAN without spin–orbit coupling or phonons, as the bare bands' conductivity masses, averaged over each edge's carriers at 300 K", "program": "The DFT code and BoltzTraP2 26.3.1"}, "notes": ["A carrier's mass is the harmonic mean over directions.", "The distance to the next band is the least at one k-point, among the states within 0.1 eV of the edge.", "Coordinates of k are in the reciprocal axes of the conventional cell."], "caution": "Some of these results are doubtful; see the notes after them.", "values": {"electron_mass_mₑ": 0.53, "electron_masses_by_direction_mₑ": {"in the ab plane": 0.49, "along c": 0.61}, "electron_density_of_states_mass_mₑ": 0.54, "effective_density_of_conduction_states_at_300_K_per_cm3": 9.9e+18, "conduction_bottom_at": "Γ", "distance_to_the_next_conduction_band_eV": 1.23, "hole_mass_mₑ": 2.8, "hole_masses_by_direction_mₑ": {"in the ab plane": 3.2, "along c": 2.3}, "hole_density_of_states_mass_mₑ": 11, "effective_density_of_valence_states_at_300_K_per_cm3": 9.4e+20, "valence_top_at": "zone-boundary point k = (0, 0.5, 1)", "distance_to_the_next_valence_band_eV": 0.0}, "structure": {"cell": {"a": 5.9, "c": 32.557}, "sites": [["Ag", "12c", 0, 0, 0.1486], ["Ag", "18e", 0.2962, 0, 0.25], ["I", "6b", 0, 0, 0], ["O", "36f", 0.051, 0.2873, 0.4666]], "relaxed_in": "r²SCAN", "starting_structure": "a measured one from the Crystallography Open Database"}, "ground_state": {"method": "r²SCAN", "program": "dft", "energy_above_hull_meV_per_atom": 0, "magnetic_order": "none"}, "notes_on_the_results": {"notes": ["The gap of these bands, 0.31 eV, is well under HSE06's with spin–orbit coupling, 1.09, so their edges may be other states than the real ones, or have other shapes.", "The remaining notes are on the crystal's structure and ground state.", "The ground state's band edges weren't searched for again with spin–orbit coupling, so its gap with that may be too wide.", "In r²SCAN, a gap as narrow as this crystal's is often half the real one, or less."], "on_the_method": {"known_error": "These bands' gap is far from HSE06's, which our tests don't cover, and a light band's mass can then be off by a factor of two or more."}}, "run_times": {"this_property": ["r²SCAN single point with band energies, 5 runs (24 atoms, 81 k-points): from 11 s (bands at 28 k-points) to 59 s (bands at 320 k-points) on 16 vCPUs (AMD EPYC), summing to 3.2 min.", "r²SCAN single point with band energies (24 atoms, 81 k-points, bands at 1 k-point): 13 s on 4 vCPUs (AMD EPYC).", "BoltzTraP2, band interpolation and Boltzmann transport (24 atoms, 7 bands, 421 irreducible k-points): 7 s on 4 vCPUs (AMD EPYC).", "Together these used 52 vCPU-minutes."]}}